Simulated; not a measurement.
{"formula": "Zr5Ti7O24", "space_group": "Pc", "property": "point defect", "of": {"defect": "Nb on Zr's site", "site": ["Zr", "2a", 0, 0.0793, 0]}, "method": {"name": "HSE06 supercell at one k-point, with the atoms held where r²SCAN left them after a search in PBEsol, and corrected for its size", "program": "VASP 6.6.1, with our DFT code for the band gap and the permittivities, and pydefect 0.10.1 for the correction", "known_error": "Twenty donors' levels were 0.13 eV from measured ones on average, but the eight deeper than 0.1 eV were 0.3 off and the worst 1.2."}, "notes": ["Only the nearest neighbours are listed, so longer bonds may be left out.", "In such a compound of Ti, HSE06's gap may be too wide as well as too narrow, and the levels' depths err with it.", "The remaining notes are on the crystal's structure and ground state.", "In a wide-gap oxide of Ti, V, Nb, Ta, Mo or W, the gap in r²SCAN is typically 0 to 15% below the measured edge of absorption, by our tests."], "caution": "Some of these results are doubtful; see the notes after them.", "values": {"host_band_gap_eV": 4.84, "stable_charges": [1, 0], "transition_levels": [{"charges": "+1/0", "above_valence_band_eV": 4.01, "below_conduction_band_eV": 0.83}]}, "structure": {"cell": {"a": 5.352, "b": 14.392, "c": 11.375, "beta": 118.16}, "sites": [["Zr", "2a", 0, 0.0793, 0], ["Zr", "2a", -0.0001, 0.2516, 0.466], ["Zr", "2a", 0.2874, 0.2568, 0.2207], ["Zr", "2a", 0.4994, 0.2549, 0.9707], ["Zr", "2a", 0.7786, 0.251, 0.7159], ["Ti", "2a", 0.2982, 0.4179, 0.6835], ["Ti", "2a", 0.3534, 0.0835, 0.7489], ["Ti", "2a", 0.4155, 0.4204, 0.4347], ["Ti", "2a", 0.4724, 0.0847, 0.4928], ["Ti", "2a", 0.8022, 0.4223, 0.1843], ["Ti", "2a", 0.8403, 0.0845, 0.2418], ["Ti", "2a", 0.9175, 0.419, 0.9337], ["O", "2a", 0.0141, 0.3302, 0.6259], ["O", "2a", 0.0565, 0.34, 0.328], ["O", "2a", 0.072, 0.0065, 0.1698], ["O", "2a", 0.0834, 0.3317, 0.8738], ["O", "2a", 0.0777, 0.0225, 0.4038], ["O", "2a", 0.1894, 0.4887, 0.5177], ["O", "2a", 0.1939, 0.1678, 0.8156], ["O", "2a", 0.198, 0.4902, 0.2686], ["O", "2a", 0.2263, 0.1692, 0.3536], ["O", "2a", 0.2847, 0.1814, 0.065], ["O", "2a", 0.3235, 0.1621, 0.6029], ["O", "2a", 0.4477, 0.3372, 0.5779], ["O", "2a", 0.5115, 0.3382, 0.1253], ["O", "2a", 0.5539, 0.3383, 0.8287], ["O", "2a", 0.5504, 0.0024, 0.6509], ["O", "2a", 0.5774, 0.0079, 0.909], ["O", "2a", 0.5922, 0.3347, 0.3775], ["O", "2a", 0.6928, 0.4904, 0.0182], ["O", "2a", 0.6956, 0.4869, 0.7674], ["O", "2a", 0.6945, 0.1738, 0.3105], ["O", "2a", 0.7139, 0.1636, 0.8478], ["O", "2a", 0.7669, 0.1699, 0.5606], ["O", "2a", 0.8276, 0.1657, 0.1039], ["O", "2a", 0.9457, 0.339, 0.0776]], "relaxed_in": "r²SCAN", "starting_structure": "a calculated one from the Materials Project"}, "ground_state": {"method": "r²SCAN", "program": "our DFT code", "energy_above_hull_meV_per_atom": 13, "magnetic_order": "none"}, "notes_on_the_results": {"notes": ["Charges from +1 to −1 were calculated, in a supercell of 144 atoms whose images lie 10.7 Å apart. There, at one mean-value k-point, away from Γ, VASP relaxed twelve defect structures with PBEsol, and then, with r²SCAN, the best at each charge that the defect held. A relaxation stops, often at its first step in the second functional, once it is predicted to gain under 4 meV more in the first or 8 meV in the second, and that gain is counted. One that runs out of steps may have up to 50 meV left. The size correction (after Kumagai and Oba) uses a static permittivity of 22 to 65 by axis. Of three sites it is on the one that is lowest at a charge of +1, by 0.56 and 0.69 eV in PBEsol. Its other charges were started only there, and on another site its levels may differ. Of the five sites that Zr has, only three were calculated.", "VASP then ran HSE06 on three of the defect's structures and on the perfect cell, with the atoms held. Those are the states that were stable in r²SCAN or might become so, with any other spin that lay lowest in PBEsol but that neither of the two could hold, and the hybrid hasn't tested any other charge. The valence-band top is the perfect cell's highest level, moved by r²SCAN's step from its k-point to the true top, and the gap of 4.8 eV is HSE06's by our DFT code.", "As the Fermi level rises through the gap, the defect's charge goes from +1 to 0. (+1/0) lies 4.01 eV above the valence-band top and 0.83 eV below the conduction-band bottom. No negative state was found to be stable in the gap.", "Counting from the valence-band top, the study from r²SCAN's energies, in the same gap, has (+1/0) at 4.09 eV.", "At a charge of +1, it has 6 O at 1.89 to 2.18 Å, where Zr had 6 O at 1.99 to 2.24 Å. At a charge of 0, with one unpaired electron and 86% of the atoms' spin on one Ti, it has 6 O at 1.89 to 2.18 Å, where Zr had 6 O at 1.99 to 2.24 Å.", "Where Nb has a partly filled d or f shell, its levels are less sure, since its structures and spins come from semilocal functionals, and a hybrid too can misplace such a shell. At a charge of −1 the extra electrons spread widely from each of the search's usual starting structures that settled in PBEsol, whose conduction band lies too low. So four distorted starting structures were relaxed again at a k-point where that band lies 0.05 eV higher. None gave a settled structure with those electrons localised in the gap. A DX centre isn't ruled out."]}, "run_times": {"this_property": ["Our DFT code, r²SCAN single point (72 atoms, 20 k-points): 83 s on 4 vCPUs (Intel Xeon 6975P-C).", "Our DFT code, HSE06 single point with band energies (72 atoms, 8 k-points, bands at 3 k-points): 11 min on 32 vCPUs (Intel Xeon).", "Our DFT code, r²SCAN single point with band energies (72 atoms, 24 k-points, bands at 4 k-points): 99 s on 4 vCPUs (AMD EPYC 9R45).", "Our DFT code, r²SCAN DFPT Γ-point phonons, permittivity and Born charges with their ground state (72 atoms, 20 k-points, further k-points of its own for the field's response): 17 min on 16 vCPUs (AMD EPYC).", "pydefect, finite-size charge corrections, 20 runs: 2 to 7 s each on 4 vCPUs, summing to 81 s.", "Its runs, timed or not, include those on the perfect crystal, and the semilocal search for the defect's structures."]}}